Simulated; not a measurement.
{"formula": "SrClF", "space_group": "P4/nmm", "property": "point defect", "of": {"defect": "La on Sr's site"}, "method": {"name": "r²SCAN supercell at one k-point, searched from several starting structures in PBEsol, corrected for its size, and set against HSE06's band edges", "program": "VASP 6.6.1, with our DFT code for the band edges and the permittivity, and pydefect 0.10.1 for the correction"}, "notes": ["Charges from +1 to −1 were calculated, in a supercell of 48 atoms whose images lie 10.8 Å apart. There, at one mean-value k-point, away from Γ, VASP relaxed eleven defect structures with PBEsol, and then, with r²SCAN, the best at each charge that the defect held. A relaxation stops, often at its first step in the second functional, once it is predicted to gain under 4 meV more in the first or 8 meV in the second, and that gain is counted. One that runs out of steps may have up to 50 meV left. The size correction (after Kumagai and Oba) uses a static permittivity of 8.1.", "Where La has a partly filled d or f shell, its levels are less sure, since r²SCAN misplaces such a shell.", "The remaining notes are on the crystal's structure and ground state.", "The gap of a halide in r²SCAN is typically 25 to 35% too narrow, by our tests."], "caution": "Some of these results are doubtful; see the notes after them.", "structure": {"origin_choice": 2, "cell": {"a": 4.124, "c": 6.98}, "sites": [["Sr", "2c", 0.25, 0.25, 0.2002], ["Cl", "2c", 0.25, 0.25, 0.6453], ["F", "2a", 0.75, 0.25, 0]], "relaxed_in": "r²SCAN", "starting_structure": "a measured one from the Crystallography Open Database"}, "values": {"host_band_gap_eV": 7.37, "stable_charges": [1, 0], "transition_levels": [{"charges": "+1/0", "above_valence_band_eV": null, "below_conduction_band_eV": null}], "formation_energy_with_fermi_level_at_valence_band_top_eV": {"+1": -5.64, "0": null, "-1": 8.17}, "formation_energy_with_fermi_level_in_mid_gap_eV": -1.96, "growth_for_these_energies": {"favours_the_defect": "most", "chemical_potentials_from_elements_at_0_K_eV": {"La": 0.0, "Sr": -1.07}, "in_equilibrium_with": ["solid SrCl₂ from the Materials Project", "solid LaCl (structure by analogy)", "solid LaF₃ from the Materials Project"]}, "unpaired_electrons": {"+1": 0, "0": 1}}, "ground_state": {"method": "r²SCAN", "program": "our DFT code", "energy_above_hull_meV_per_atom": 0, "magnetic_order": "none"}, "notes_on_the_results": {"notes": ["Aligned by the mean electrostatic potential, HSE06's valence-band top lies 0.60 eV below r²SCAN's, and its conduction-band bottom 0.26 eV above r²SCAN's, whose gap is 6.51 eV with the supercell's settings. Unless it is said below, a deep level stays put while those edges move, so its depth changes by that edge's shift.", "It isn't known whether the defect can turn negative.", "At a charge of +1, it has 4 F at 2.41 Å and 5 Cl at 3.06 Å, where Sr had 4 F at 2.49 Å and 5 Cl at 3.11 Å. At a charge of 0, with one unpaired electron and 86% of the atoms' spin on one La, it has 4 F at 2.53 Å and 5 Cl at 3.01 to 3.12 Å, where Sr had 4 F at 2.49 Å and 5 Cl at 3.11 Å.", "The following capture's numbers are only for information, and aren't settled, since the energy of one of its two charges isn't. At a charge of 0 the defect can capture a hole from the valence-band top, which frees 6.40 eV. The atoms then move, by 2.4 amu^½ Å in mass-weighted distance, and give 0.97 eV to phonons, so the emission peaks at 5.43 eV. Of that relaxation, 0.47 eV is the correction for the cell's size, mostly for the ions' polarisation beyond it. The motion and its forces are only those within the cell. By the forces that set off that motion, the phonons' mean energy is 33 meV, and so the Huang–Rhys factor is 29. That makes the band 0.42 eV wide at half its height in the cold, and 0.56 eV at 300 K. The two states' parabolas cross 7.6 eV up, which is the classical barrier to capture without light. Any error in HSE06's gap passes into these energies.", "At a charge of 0 the electron settles on La, whose empty 4f levels r²SCAN puts too low, so that charge's energy and levels aren't settled.", "These numbers aren't settled, and are only for information. With the Fermi level at the valence-band top, the formation energy came out at 0.76 eV at a charge of 0. Counted from the valence-band top, the runs put the level (+1/0) at 6.40 eV.", "Cl₂ and F₂ are taken as no richer than at 1000 K and 1 bar, and all else is at 0 K. With the Fermi level less than 5.64 eV above the valence-band top its energy is below zero, so it would form until it had pushed the Fermi level back.", "Only the nearest neighbours are listed, so longer bonds may be left out. HSE06 often makes so wide a gap too narrow, by a few tenths of an eV or, in the widest, by over 2 eV, so levels may lie further from one edge or both than is given, and one just inside the true gap may be missed. The edges' error also passes into the formation energies of charged states, and of those with a shallow or localised carrier."], "on_the_method": {"known_error": "Twenty donors' levels were 0.15 eV from measured ones on average, but the seven deeper than 0.1 eV were 0.4 off and the worst 1.4; formation energies were 0.5 eV off for Schottky and Frenkel pairs, nearly all in halides, and a like calculation of neutral oxygen vacancies was 0.8 eV off."}}, "run_times": {"this_property": ["Our DFT code, r²SCAN single point (6 atoms, 72 k-points): 8 s on 4 vCPUs (Intel Xeon).", "Our DFT code, HSE06 single point (6 atoms, 75 k-points): 8 s on 16 vCPUs (Intel Xeon).", "Our DFT code, r²SCAN single point with band energies (6 atoms, 245 k-points, bands at 4 k-points): 9 s on 4 vCPUs (Intel Xeon).", "Our DFT code, r²SCAN DFPT Γ-point phonons, permittivity and Born charges with their ground state (6 atoms, 72 k-points, further k-points of its own for the field's response): 15 s on 4 vCPUs (AMD EPYC).", "pydefect, finite-size charge corrections, 13 runs: 2 to 3 s each on 4 vCPUs (AMD EPYC), summing to 31 s.", "Its runs, timed or not, include those on the perfect crystal, and any on an element, but not those behind its hull of competing phases."]}}